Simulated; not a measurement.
{"material": "amorphous SiO₂/largely crystalline HfO₂ with an oxide layer of 50% Al and 50% Sn", "family": "dipole layers between amorphous silica and largely crystalline hafnia", "design": {"dopant": "Al", "codopant": "Sn", "share": 50}, "added_cations_1e14_per_cm2": {"Al": 3.63, "Sn": 3.63}, "method": "Learned potentials made this structure. NEP89 quenched the two films, and PET-MAD relaxed them, and then, with every mass set to 25 u, melted the middle of the stack at 5000 K, held it at 3200 K for 4.5 ps, cooled it to 1400 K in 9 ps and then to 100 K, and relaxed it. r²SCAN at 500 eV (PAW, Γ point, dipole correction) then relaxed it for up to 12 steps, towards 0.12 eV/Å. Atoms tagged 0 stayed where the potentials put them, and those tagged 2 moved as one body. The undoped stacks' and crystalline oxides' values were calculated beforehand in the DFT code, with the same PAW files. A threshold shift is the vacuum step of a blank, which is the same stack with a layer of HfO₂, less this stack's.", "check_against_measurements": "This method missed its check: for six elements, differences between mean shifts were 0.32 V off, where 0.25 was allowed and predicting no change gives 0.44. That supports a large change's direction, and not its size. The other quantities are unchecked. Measured with Al alone, in other stacks: +40 mV for each 10¹⁴/cm² (Suarez-Segovia et al., IEEE Electron Device Letters), and +0.12 V for 0.56 nm of its oxide (Zheng et al., IEEE Transactions on Electron Devices, 2022). No measured shift was compared for Sn.", "limits": "There is no silicon channel, gate metal or fixed charge, and the layer was put at the interface by hand. The potentials have no explicit long-range electrostatics. PET-MAD's energies favour large dipoles more than r²SCAN's do, so it probably exaggerates differences between layers. The slab's free faces can set its gap. The melt's height is fixed by an assumed volume for each oxide, which the added thickness mostly repeats.", "note": "This is one small glass. Its step scatters from glass to glass by 0.6 to 1.2 V, depending on the layer, so only the mean of many is a prediction. A state's shares are as the DFT code divides it among the atoms, and another division would give other shares.", "zero_of_the_shifts": "The blank only adds HfO₂ to HfO₂, which should shift nothing, yet its vacuum step lies 0.26 ± 0.05 V from that of the stack with no layer, for an unknown cause. So the zero of these shifts is unsure by about that much, and those from the blank were mostly more negative than the measured ones.", "threshold_shift_of_all_cells_V": {"mean": 0.034, "standard_error": 0.079, "cells": 118, "mean_from_the_stack_with_no_layer": 0.298}, "r2SCAN": {"vacuum_step_hafnia_less_silica_eV": -2.244, "slab_gap_eV": 3.352, "highest_filled_state_shares": {"O": 0.95, "Si": 0.01, "Hf": 0.03, "Al": 0.01, "Sn": 0.0}, "lowest_empty_state_shares": {"O": 0.58, "Si": 0.0, "Hf": 0.12, "Al": 0.03, "Sn": 0.27}, "threshold_shift_V": 0.387, "largest_force_left_eV_per_angstrom": 0.118, "dopants": {"Al": {"effective_coordination_number": 3.93, "oxygen_bond_angstrom": 1.77, "share_of_its_oxygens_on_Si": 0.08, "share_of_its_oxygens_on_Hf": 0.85}, "Sn": {"effective_coordination_number": 5.1, "oxygen_bond_angstrom": 2.021, "share_of_its_oxygens_on_Si": 0.0, "share_of_its_oxygens_on_Hf": 0.89}}, "Si_O_Si_bridges": 47, "oxygens_on_one_Si": 2, "O_O_bonds": 0}, "structure_from_the_learned_potentials": {"cell_angstrom": [10.5, 10.5, 29.0], "elements": "O O Si O Si O O O O O Si Si O O O O O O O Si O O Si O O O O O Si O O O O Si O Si O Si O O Si O O O Si O O O Si O Si Si Si Si Si O O O O O O O O O Si Si Si Si O Si O Si Hf O O O Hf Hf O O O O O O Hf Hf O O O O O O O O O O O O O O O Hf Hf O O Hf Hf O O Hf Hf O O O Hf O O Hf Hf Hf O Hf O O O O O Hf O O Hf Hf O Hf O O O O Hf Hf O O Hf Hf O Al O Al Sn O O Al O O Sn Sn O O O O O O O Sn O Al", "tags": "0001001101111000001110110011010100000101011001001011111111001111100000001122122121212221211112212222221121111222212211221121211222112111121211121111111111111111111111", "positions_angstrom": [[3.497, 2.172, 6.239], [4.709, 10.22, 8.566], [0.591, 2.062, 8.601], [7.471, 2.576, 9.258], [2.102, 1.363, 6.249], [1.678, 7.81, 5.141], [0.655, 2.069, 10.208], [3.325, 3.719, 11.443], [9.574, 1.588, 8.257], [8.584, 0.428, 10.437], [7.012, 4.04, 9.694], [9.55, 5.222, 11.276], [5.81, 3.94, 10.75], [1.025, 2.388, 5.584], [9.637, 4.157, 6.332], [4.038, 8.484, 5.793], [7.383, 0.137, 8.208], [5.687, 0.768, 6.399], [4.877, 8.394, 10.534], [4.593, 4.717, 11.465], [10.372, 6.024, 10.132], [10.448, 8.305, 8.874], [4.623, 1.015, 9.54], [8.225, 4.7, 10.506], [1.365, 6.654, 7.522], [8.922, 6.267, 7.953], [8.299, 7.666, 10.198], [2.363, 7.805, 9.789], [2.509, 8.99, 5.899], [7.275, 0.948, 12.726], [2.26, 10.498, 5.374], [3.299, 1.25, 10.443], [4.19, 7.248, 8.17], [8.236, 1.189, 9.076], [9.948, 6.637, 5.606], [6.011, 10.142, 7.54], [7.526, 5.428, 5.912], [3.925, 7.342, 9.759], [5.747, 3.474, 6.314], [5.313, 9.768, 12.745], [4.978, 2.168, 6.854], [9.046, 6.385, 12.346], [10.358, 3.929, 11.832], [4.911, 2.234, 8.497], [9.001, 5.64, 6.461], [10.347, 3.394, 14.327], [5.216, 6.1, 6.274], [1.629, 1.094, 7.798], [0.356, 2.361, 11.782], [0.963, 3.523, 7.961], [5.228, 8.284, 12.125], [9.473, 7.064, 9.247], [5.734, 0.736, 12.253], [3.236, 2.158, 11.815], [8.22, 7.724, 11.839], [4.172, 5.933, 10.496], [7.891, 8.258, 15.417], [1.783, 2.06, 12.521], [6.573, 4.87, 8.367], [2.074, 9.091, 7.452], [6.676, 7.563, 12.304], [5.805, 0.857, 10.634], [9.842, 1.284, 12.454], [4.532, 1.741, 12.739], [8.622, 0.299, 12.038], [6.244, 4.941, 6.76], [4.938, 7.596, 6.802], [1.471, 7.997, 8.447], [6.199, 8.6, 7.074], [1.042, 6.544, 5.923], [1.518, 5.007, 5.639], [0.704, 3.779, 6.359], [9.636, 9.071, 19.755], [5.32, 6.34, 16.301], [6.339, 6.495, 22.044], [9.839, 3.972, 21.854], [6.683, 3.324, 19.864], [8.089, 5.38, 22.336], [8.085, 9.259, 23.789], [7.995, 4.979, 20.33], [6.339, 3.971, 21.852], [2.784, 3.939, 15.164], [2.839, 6.494, 22.045], [7.953, 3.034, 16.113], [4.588, 5.381, 22.336], [1.087, 0.132, 22.321], [8.092, 6.82, 23.856], [8.014, 10.282, 20.25], [9.838, 1.252, 22.036], [1.194, 5.018, 20.174], [8.483, 2.551, 19.64], [0.761, 2.218, 16.866], [4.407, 5.236, 20.15], [4.586, 9.26, 23.793], [4.589, 6.819, 23.859], [1.162, 10.362, 20.164], [6.336, 9.223, 21.84], [4.587, 4.006, 23.805], [9.839, 6.498, 22.034], [4.586, 1.564, 23.85], [9.839, 9.226, 21.838], [6.339, 7.97, 23.426], [6.243, 8.239, 16.434], [6.115, 2.032, 18.205], [2.839, 9.221, 21.839], [9.298, 9.22, 16.442], [2.637, 8.824, 19.621], [2.134, 8.99, 14.264], [2.433, 9.902, 17.875], [1.088, 5.38, 22.334], [9.839, 7.968, 23.421], [1.089, 4.006, 23.806], [1.088, 1.564, 23.852], [2.736, 7.264, 17.905], [2.839, 7.969, 23.426], [2.838, 1.247, 22.034], [9.428, 0.324, 15.364], [4.411, 5.244, 14.889], [9.839, 2.714, 23.434], [6.338, 2.713, 23.432], [6.613, 4.595, 18.223], [2.678, 8.614, 16.072], [8.087, 4.006, 23.808], [0.875, 7.838, 19.627], [2.837, 3.97, 21.85], [4.462, 7.918, 19.681], [1.391, 6.176, 13.077], [4.587, 0.131, 22.32], [1.084, 6.819, 23.856], [6.338, 1.247, 22.038], [6.432, 9.03, 19.66], [2.896, 3.736, 19.779], [8.088, 1.564, 23.854], [0.641, 6.674, 17.796], [0.62, 8.291, 16.483], [4.719, 10.426, 19.905], [9.704, 5.153, 18.362], [1.087, 9.259, 23.792], [1.096, 4.871, 14.509], [8.088, 0.134, 22.32], [5.014, 3.564, 16.09], [6.345, 7.227, 18.329], [4.486, 6.258, 18.428], [2.838, 2.713, 23.43], [9.942, 10.31, 18.138], [2.473, 7.459, 13.513], [8.048, 7.757, 20.142], [4.653, 1.371, 18.914], [9.644, 2.22, 15.684], [4.063, 7.482, 12.838], [8.762, 9.194, 12.356], [6.514, 3.246, 16.968], [9.284, 7.651, 17.991], [4.606, 2.645, 20.144], [10.025, 3.782, 19.81], [1.157, 0.93, 18.336], [3.24, 1.967, 17.97], [0.555, 5.592, 16.184], [2.972, 6.67, 15.122], [1.133, 2.538, 19.601], [7.098, 9.51, 17.762], [4.965, 4.976, 13.027], [3.206, 4.593, 17.929], [8.019, 6.206, 18.78], [4.588, 9.177, 16.073], [3.337, 3.265, 16.728]]}, "structure_after_r2SCAN": {"cell_angstrom": [10.5, 10.5, 29.0], "elements": "O O Si O Si O O O O O Si Si O O O O O O O Si O O Si O O O O O Si O O O O Si O Si O Si O O Si O O O Si O O O Si O Si Si Si Si Si O O O O O O O O O Si Si Si Si O Si O Si Hf O O O Hf Hf O O O O O O Hf Hf O O O O O O O O O O O O O O O Hf Hf O O Hf Hf O O Hf Hf O O O Hf O O Hf Hf Hf O Hf O O O O O Hf O O Hf Hf O Hf O O O O Hf Hf O O Hf Hf O Al O Al Sn O O Al O O Sn Sn O O O O O O O Sn O Al", "tags": "0001001101111000001110110011010100000101011001001011111111001111100000001122122121212221211112212222221121111222212211221121211222112111121211121111111111111111111111", "positions_angstrom": [[3.497, 2.172, 6.239], [4.709, 10.22, 8.566], [0.591, 2.062, 8.601], [7.468, 2.575, 9.28], [2.102, 1.363, 6.249], [1.678, 7.81, 5.141], [0.658, 2.082, 10.212], [3.324, 3.716, 11.414], [9.574, 1.588, 8.257], [8.588, 0.429, 10.438], [7.013, 4.046, 9.697], [9.548, 5.229, 11.277], [5.821, 3.965, 10.774], [1.025, 2.388, 5.584], [9.637, 4.157, 6.332], [4.038, 8.484, 5.793], [7.383, 0.137, 8.208], [5.687, 0.768, 6.399], [4.878, 8.405, 10.521], [4.581, 4.726, 11.461], [10.371, 6.029, 10.137], [10.448, 8.305, 8.874], [4.622, 1.014, 9.534], [8.231, 4.706, 10.504], [1.365, 6.654, 7.522], [8.922, 6.267, 7.953], [8.295, 7.669, 10.193], [2.361, 7.809, 9.791], [2.509, 8.99, 5.899], [7.277, 0.962, 12.723], [2.26, 10.498, 5.374], [3.298, 1.242, 10.442], [4.19, 7.248, 8.17], [8.236, 1.189, 9.076], [9.948, 6.637, 5.606], [6.011, 10.142, 7.54], [7.526, 5.428, 5.912], [3.921, 7.349, 9.753], [5.747, 3.474, 6.314], [5.317, 9.779, 12.736], [4.978, 2.168, 6.854], [9.028, 6.39, 12.344], [10.354, 3.937, 11.851], [4.911, 2.234, 8.497], [9.001, 5.64, 6.461], [10.321, 3.382, 14.351], [5.216, 6.1, 6.274], [1.629, 1.094, 7.798], [0.357, 2.37, 11.782], [0.963, 3.523, 7.961], [5.219, 8.298, 12.109], [9.473, 7.066, 9.242], [5.737, 0.747, 12.244], [3.235, 2.159, 11.801], [8.211, 7.731, 11.829], [4.163, 5.948, 10.505], [7.883, 8.189, 15.465], [1.787, 2.074, 12.525], [6.573, 4.87, 8.367], [2.074, 9.091, 7.452], [6.664, 7.571, 12.289], [5.804, 0.859, 10.629], [9.847, 1.288, 12.462], [4.532, 1.748, 12.732], [8.624, 0.305, 12.035], [6.244, 4.941, 6.76], [4.938, 7.596, 6.802], [1.471, 7.997, 8.447], [6.199, 8.6, 7.074], [1.042, 6.544, 5.923], [1.518, 5.007, 5.639], [0.704, 3.779, 6.359], [9.621, 9.026, 19.789], [5.301, 6.298, 16.335], [6.328, 6.443, 22.076], [9.828, 3.92, 21.886], [6.655, 3.299, 19.893], [8.078, 5.328, 22.368], [8.074, 9.207, 23.822], [7.954, 4.957, 20.357], [6.328, 3.918, 21.884], [2.768, 3.922, 15.203], [2.828, 6.442, 22.078], [7.977, 2.992, 16.189], [4.577, 5.328, 22.368], [1.076, 0.08, 22.354], [8.081, 6.768, 23.888], [8.001, 10.236, 20.28], [9.827, 1.199, 22.068], [1.185, 4.966, 20.212], [8.456, 2.531, 19.704], [0.756, 2.123, 16.859], [4.396, 5.185, 20.176], [4.575, 9.208, 23.826], [4.578, 6.767, 23.891], [1.156, 10.331, 20.194], [6.325, 9.171, 21.873], [4.576, 3.954, 23.837], [9.828, 6.445, 22.066], [4.576, 1.512, 23.883], [9.828, 9.174, 21.871], [6.328, 7.917, 23.459], [6.23, 8.196, 16.467], [6.099, 2.005, 18.243], [2.828, 9.168, 21.872], [9.28, 9.181, 16.47], [2.627, 8.784, 19.644], [2.12, 8.964, 14.301], [2.418, 9.864, 17.902], [1.076, 5.328, 22.367], [9.828, 7.916, 23.453], [1.078, 3.954, 23.839], [1.077, 1.511, 23.885], [2.715, 7.219, 17.933], [2.828, 7.917, 23.459], [2.827, 1.195, 22.067], [9.358, 0.288, 15.38], [4.398, 5.209, 14.914], [9.828, 2.661, 23.466], [6.327, 2.66, 23.464], [6.598, 4.562, 18.238], [2.664, 8.578, 16.095], [8.076, 3.954, 23.841], [0.859, 7.807, 19.662], [2.826, 3.918, 21.883], [4.448, 7.868, 19.706], [1.364, 6.175, 13.108], [4.576, 0.079, 22.352], [1.073, 6.767, 23.888], [6.327, 1.195, 22.07], [6.417, 8.988, 19.692], [2.89, 3.685, 19.809], [8.077, 1.512, 23.887], [0.629, 6.643, 17.824], [0.602, 8.258, 16.515], [4.703, 10.382, 19.931], [9.7, 5.135, 18.417], [1.076, 9.206, 23.825], [1.086, 4.856, 14.53], [8.077, 0.082, 22.353], [5.005, 3.515, 16.12], [6.326, 7.19, 18.364], [4.469, 6.215, 18.452], [2.827, 2.661, 23.462], [9.935, 10.257, 18.172], [2.466, 7.447, 13.52], [8.034, 7.713, 20.17], [4.642, 1.334, 18.948], [9.645, 2.177, 15.682], [4.043, 7.517, 12.828], [8.755, 9.2, 12.356], [6.507, 3.203, 16.993], [9.264, 7.611, 18.02], [4.588, 2.586, 20.195], [10.008, 3.746, 19.843], [1.139, 0.886, 18.359], [3.227, 1.941, 18.015], [0.566, 5.553, 16.221], [2.972, 6.641, 15.124], [1.101, 2.508, 19.597], [7.08, 9.468, 17.792], [4.908, 4.987, 13.039], [3.198, 4.55, 17.958], [8.002, 6.171, 18.8], [4.573, 9.132, 16.127], [3.331, 3.232, 16.755]]}, "run_times": ["melt and quench of 2 cells with the learned potential PET-MAD, 64 runs (166 atoms): 2,218 to 4,771 s each on 4 vCPUs (AMD EPYC, Intel Xeon).", "r²SCAN relaxation, 128 runs (166 atoms): 93 to 1,556 s each on 16 vCPUs (AMD EPYC, Intel Xeon).", "HSE06 single point, 4 runs (166 atoms): 420 to 564 s each on 16 vCPUs (AMD EPYC)."]}